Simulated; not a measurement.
{"material": "amorphous Zn₀.₉Hf₀.₁O₁.₁ on GaN", "family": "amorphous insulators on GaN and silicon carbide", "design": {"channel": "GaN", "host": "Zn", "guest": "Hf", "share": 0.1, "nitrogen": 0}, "what": "one periodic stack of amorphous Zn₀.₉Hf₀.₁O₁.₁ and GaN(0001), with two interfaces", "formula": "Ga120Hf7Zn60H18N120O83", "method": "Quenched from the melt with the learned potential PET-MAD, and partly relaxed in r²SCAN with the channel's inner planes held. The barriers use this stack's line-up, HSE06 edges for the channel, and dielectric-dependent PBE0 edges for the vibrating glass. The channel is two mirrored halves, whose backs are capped with hydrogen and face each other across a gap.", "check_against_measurements": {"summary": "Barriers for holes were compared with 18 photoemission values from three groups, mostly of simple oxides on GaN. A change of insulator within one group's values was 0.63 eV off, against 1.03 eV for predicting no change, but among the metal oxides alone it was hardly better than predicting no change. Barriers for electrons failed the same check (1.6 eV off, no better than no change), and oxynitrides, the interface's own dipole and the other properties are unchecked.", "properties": {"barrier for holes": {"bar": "missed, with an error in a change of 0.63 eV, where 0.5 was allowed and predicting no change gives 1.03", "least_change_taken_as_resolved": "0.65 eV"}}, "failed": {"barrier for electrons": "an error in a change of 1.63 eV, against a bar of 0.50 and 1.60 for predicting no change"}}, "known_limit": "Against 12 measured cases on GaN and SiC, ten of this method's conduction edges were within about 0.8 eV, as often high as low. MgO's was about 3 eV too low, and that of an oxide of Al and Ti 1.5 eV too high. So a change in the barrier for electrons between insulators was no better than predicting none.", "caveats": ["By our own rule, a cell is partly crystallised if its cations' strongest Bragg peak is over half a perfect crystal's. Glassy ones have 0.15 to 0.4 of it, and some lie between.", "The hybrid's gaps of these glasses can miss those of real films by about 2 eV either way. Silica's is 9.9 eV against a measured 8.9 (Afanas'ev and Stesmans, 2000), and MgO's barriers on GaN are 2.3 eV for holes and 0.1 for electrons, against a measured 1.2 and 2.8 (Supardan and colleagues, 2019)."], "against_photoemission": "This very pair wasn't compared. In the check's ZnO on GaN, the barrier for holes is 0.71 eV below one group's measured value. This design may miss by another amount.", "quench_ps": 14.7, "partly_crystallised": false, "strongest_bragg_peak_of_the_cations": 0.264, "barriers_ev": {"electrons": -0.678, "holes": 0.903}, "r2scan_gap_at_one_k_point_ev": 1.7, "largest_force_left_ev_angstrom": 0.07, "structure_from_learned_potential": {"lattice_angstrom": [[9.567, 5.524, 0.0], [-9.567, 5.524, 0.0], [0.0, 0.0, 48.754]], "sites_fractional": [["Ga", 0.996, 0.5015, 0.5769], ["Ga", 0.1651, 0.8363, 0.5764], ["Ga", 0.9952, 0.0036, 0.5761], ["Ga", 0.1674, 0.3394, 0.5745], ["Ga", 0.3317, 0.6688, 0.5748], ["Ga", 0.3259, 0.1689, 0.5757], ["Ga", 0.4958, 0.5011, 0.5749], ["Ga", 0.6639, 0.8359, 0.5763], ["Ga", 0.4958, 0.0017, 0.5743], ["Ga", 0.6633, 0.3343, 0.5765], ["Ga", 0.8284, 0.6681, 0.577], ["Ga", 0.8308, 0.1687, 0.5736], ["N", 0.1621, 0.668, 0.5632], ["N", 0.3287, 0.0016, 0.5623], ["N", 0.1619, 0.1696, 0.5619], ["N", 0.3319, 0.5037, 0.5611], ["N", 0.4978, 0.8357, 0.5621], ["N", 0.4972, 0.3337, 0.563], ["N", 0.6641, 0.6691, 0.5627], ["N", 0.8298, 0.0012, 0.562], ["N", 0.6632, 0.1687, 0.562], ["N", 0.8294, 0.5012, 0.5631], ["N", 0.9977, 0.8358, 0.5636], ["N", 0.9983, 0.3378, 0.5624], ["Ga", 0.1656, 0.6667, 0.5228], ["Ga", 0.3323, 1.0, 0.5223], ["Ga", 0.1659, 0.1667, 0.5222], ["Ga", 0.3333, 0.5004, 0.5218], ["Ga", 0.5003, 0.8336, 0.5222], ["Ga", 0.4999, 0.3332, 0.5227], ["Ga", 0.6667, 0.6671, 0.5227], ["Ga", 0.833, 0.9997, 0.5222], ["Ga", 0.6661, 0.1672, 0.5221], ["Ga", 0.8328, 0.5003, 0.5229], ["Ga", 0.9998, 0.8337, 0.5231], ["Ga", 0.0003, 0.3345, 0.5223], ["N", 0.0, 0.5, 0.5091], ["N", 0.1667, 0.8333, 0.5091], ["N", 0.0, 0.0, 0.5091], ["N", 0.1667, 0.3333, 0.5091], ["N", 0.3333, 0.6667, 0.5091], ["N", 0.3333, 0.1667, 0.5091], ["N", 0.5, 0.5, 0.5091], ["N", 0.6667, 0.8333, 0.5091], ["N", 0.5, 0.0, 0.5091], ["N", 0.6667, 0.3333, 0.5091], ["N", 0.8333, 0.6667, 0.5091], ["N", 0.8333, 0.1667, 0.5091], ["Ga", 0.0, 0.5, 0.4689], ["Ga", 0.1667, 0.8333, 0.4689], ["Ga", 0.0, 0.0, 0.4689], ["Ga", 0.1667, 0.3333, 0.4689], ["Ga", 0.3333, 0.6667, 0.4689], ["Ga", 0.3333, 0.1667, 0.4689], ["Ga", 0.5, 0.5, 0.4689], ["Ga", 0.6667, 0.8333, 0.4689], ["Ga", 0.5, 0.0, 0.4689], ["Ga", 0.6667, 0.3333, 0.4689], ["Ga", 0.8333, 0.6667, 0.4689], ["Ga", 0.8333, 0.1667, 0.4689], ["N", 0.1667, 0.6667, 0.4558], ["N", 0.3333, 1.0, 0.4558], ["N", 0.1667, 0.1667, 0.4558], ["N", 0.3333, 0.5, 0.4558], ["N", 0.5, 0.8333, 0.4558], ["N", 0.5, 0.3333, 0.4558], ["N", 0.6667, 0.6667, 0.4558], ["N", 0.8333, 1.0, 0.4558], ["N", 0.6667, 0.1667, 0.4558], ["N", 0.8333, 0.5, 0.4558], ["N", 0.0, 0.8333, 0.4558], ["N", 1.0, 0.3333, 0.4558], ["Ga", 0.1667, 0.6667, 0.4157], ["Ga", 0.3333, 1.0, 0.4157], ["Ga", 0.1667, 0.1667, 0.4157], ["Ga", 0.3333, 0.5, 0.4157], ["Ga", 0.5, 0.8333, 0.4157], ["Ga", 0.5, 0.3333, 0.4157], ["Ga", 0.6667, 0.6667, 0.4157], ["Ga", 0.8333, 1.0, 0.4157], ["Ga", 0.6667, 0.1667, 0.4157], ["Ga", 0.8333, 0.5, 0.4157], ["Ga", 0.0, 0.8333, 0.4157], ["Ga", 1.0, 0.3333, 0.4157], ["N", 0.0, 0.5, 0.4026], ["N", 0.1667, 0.8333, 0.4026], ["N", 0.0, 0.0, 0.4026], ["N", 0.1667, 0.3333, 0.4026], ["N", 0.3333, 0.6667, 0.4026], ["N", 0.3333, 0.1667, 0.4026], ["N", 0.5, 0.5, 0.4026], ["N", 0.6667, 0.8333, 0.4026], ["N", 0.5, 0.0, 0.4026], ["N", 0.6667, 0.3333, 0.4026], ["N", 0.8333, 0.6667, 0.4026], ["N", 0.8333, 0.1667, 0.4026], ["Ga", 0.0, 0.5, 0.3624], ["Ga", 0.1667, 0.8333, 0.3624], ["Ga", 0.0, 0.0, 0.3624], ["Ga", 0.1667, 0.3333, 0.3624], ["Ga", 0.3333, 0.6667, 0.3624], ["Ga", 0.3333, 0.1667, 0.3624], ["Ga", 0.5, 0.5, 0.3624], ["Ga", 0.6667, 0.8333, 0.3624], ["Ga", 0.5, 0.0, 0.3624], ["Ga", 0.6667, 0.3333, 0.3624], ["Ga", 0.8333, 0.6667, 0.3624], ["Ga", 0.8333, 0.1667, 0.3624], ["N", 0.1667, 0.6667, 0.3493], ["N", 0.3333, 1.0, 0.3493], ["N", 0.1667, 0.1667, 0.3493], ["N", 0.3333, 0.5, 0.3493], ["N", 0.5, 0.8333, 0.3493], ["N", 0.5, 0.3333, 0.3493], ["N", 0.6667, 0.6667, 0.3493], ["N", 0.8333, 1.0, 0.3493], ["N", 0.6667, 0.1667, 0.3493], ["N", 0.8333, 0.5, 0.3493], ["N", 0.0, 0.8333, 0.3493], ["N", 1.0, 0.3333, 0.3493], ["H", 0.3333, 1.0, 0.3284], ["H", 0.1667, 0.1667, 0.3284], ["H", 0.3333, 0.5, 0.3284], ["H", 0.5, 0.8333, 0.3284], ["H", 0.6667, 0.6667, 0.3284], ["H", 0.6667, 0.1667, 0.3284], ["H", 0.8333, 0.5, 0.3284], ["H", 0.0, 0.8333, 0.3284], ["H", 1.0, 0.3333, 0.3284], ["Ga", 0.9971, 0.497, 0.9989], ["Ga", 0.1667, 0.8323, 0.9993], ["Ga", 0.9999, 0.9987, 0.9995], ["Ga", 0.1705, 0.3354, 0.0001], ["Ga", 0.3319, 0.6657, 0.0008], ["Ga", 0.3342, 0.1665, 0.9997], ["Ga", 0.5013, 0.4991, 0.0018], ["Ga", 0.6671, 0.8337, 0.0019], ["Ga", 0.5005, 0.9994, 1.0], ["Ga", 0.6668, 0.3333, 0.0022], ["Ga", 0.8375, 0.6709, 0.0001], ["Ga", 0.8347, 0.1646, 0.9991], ["N", 0.1632, 0.6628, 0.0128], ["N", 0.3324, 0.9993, 0.013], ["N", 0.1664, 0.166, 0.0125], ["N", 0.3352, 0.5011, 0.0138], ["N", 0.498, 0.8323, 0.0137], ["N", 0.4993, 0.3317, 0.014], ["N", 0.6695, 0.6666, 0.0137], ["N", 0.8359, 0.0011, 0.0133], ["N", 0.669, 0.1659, 0.0131], ["N", 0.835, 0.5018, 0.0131], ["N", 0.0025, 0.8355, 0.0131], ["N", 0.0007, 0.3329, 0.0123], ["Ga", 0.1659, 0.6661, 0.0529], ["Ga", 0.3332, 0.9998, 0.0529], ["Ga", 0.1666, 0.1665, 0.0528], ["Ga", 0.3334, 0.5003, 0.0535], ["Ga", 0.4993, 0.8333, 0.0534], ["Ga", 0.4994, 0.3325, 0.0537], ["Ga", 0.6674, 0.6667, 0.0535], ["Ga", 0.8344, 0.0009, 0.0532], ["Ga", 0.6671, 0.1659, 0.0532], ["Ga", 0.8345, 0.5007, 0.0532], ["Ga", 0.0008, 0.8339, 0.0531], ["Ga", 0.9999, 0.3333, 0.0527], ["N", 0.0, 0.5, 0.0664], ["N", 0.1667, 0.8333, 0.0664], ["N", 0.0, 0.0, 0.0664], ["N", 0.1667, 0.3333, 0.0664], ["N", 0.3333, 0.6667, 0.0664], ["N", 0.3333, 0.1667, 0.0664], ["N", 0.5, 0.5, 0.0664], ["N", 0.6667, 0.8333, 0.0664], ["N", 0.5, 0.0, 0.0664], ["N", 0.6667, 0.3333, 0.0664], ["N", 0.8333, 0.6667, 0.0664], ["N", 0.8333, 0.1667, 0.0664], ["Ga", 0.0, 0.5, 0.1065], ["Ga", 0.1667, 0.8333, 0.1065], ["Ga", 0.0, 0.0, 0.1065], ["Ga", 0.1667, 0.3333, 0.1065], ["Ga", 0.3333, 0.6667, 0.1065], ["Ga", 0.3333, 0.1667, 0.1065], ["Ga", 0.5, 0.5, 0.1065], ["Ga", 0.6667, 0.8333, 0.1065], ["Ga", 0.5, 0.0, 0.1065], ["Ga", 0.6667, 0.3333, 0.1065], ["Ga", 0.8333, 0.6667, 0.1065], ["Ga", 0.8333, 0.1667, 0.1065], ["N", 0.1667, 0.6667, 0.1197], ["N", 0.3333, 1.0, 0.1197], ["N", 0.1667, 0.1667, 0.1197], ["N", 0.3333, 0.5, 0.1197], ["N", 0.5, 0.8333, 0.1197], ["N", 0.5, 0.3333, 0.1197], ["N", 0.6667, 0.6667, 0.1197], ["N", 0.8333, 1.0, 0.1197], ["N", 0.6667, 0.1667, 0.1197], ["N", 0.8333, 0.5, 0.1197], ["N", 0.0, 0.8333, 0.1197], ["N", 1.0, 0.3333, 0.1197], ["Ga", 0.1667, 0.6667, 0.1598], ["Ga", 0.3333, 1.0, 0.1598], ["Ga", 0.1667, 0.1667, 0.1598], ["Ga", 0.3333, 0.5, 0.1598], ["Ga", 0.5, 0.8333, 0.1598], ["Ga", 0.5, 0.3333, 0.1598], ["Ga", 0.6667, 0.6667, 0.1598], ["Ga", 0.8333, 1.0, 0.1598], ["Ga", 0.6667, 0.1667, 0.1598], ["Ga", 0.8333, 0.5, 0.1598], ["Ga", 0.0, 0.8333, 0.1598], ["Ga", 1.0, 0.3333, 0.1598], ["N", 0.0, 0.5, 0.1729], ["N", 0.1667, 0.8333, 0.1729], ["N", 0.0, 0.0, 0.1729], ["N", 0.1667, 0.3333, 0.1729], ["N", 0.3333, 0.6667, 0.1729], ["N", 0.3333, 0.1667, 0.1729], ["N", 0.5, 0.5, 0.1729], ["N", 0.6667, 0.8333, 0.1729], ["N", 0.5, 0.0, 0.1729], ["N", 0.6667, 0.3333, 0.1729], ["N", 0.8333, 0.6667, 0.1729], ["N", 0.8333, 0.1667, 0.1729], ["Ga", 0.0, 0.5, 0.2131], ["Ga", 0.1667, 0.8333, 0.2131], ["Ga", 0.0, 0.0, 0.2131], ["Ga", 0.1667, 0.3333, 0.2131], ["Ga", 0.3333, 0.6667, 0.2131], ["Ga", 0.3333, 0.1667, 0.2131], ["Ga", 0.5, 0.5, 0.2131], ["Ga", 0.6667, 0.8333, 0.2131], ["Ga", 0.5, 0.0, 0.2131], ["Ga", 0.6667, 0.3333, 0.2131], ["Ga", 0.8333, 0.6667, 0.2131], ["Ga", 0.8333, 0.1667, 0.2131], ["N", 0.1667, 0.6667, 0.2262], ["N", 0.3333, 1.0, 0.2262], ["N", 0.1667, 0.1667, 0.2262], ["N", 0.3333, 0.5, 0.2262], ["N", 0.5, 0.8333, 0.2262], ["N", 0.5, 0.3333, 0.2262], ["N", 0.6667, 0.6667, 0.2262], ["N", 0.8333, 1.0, 0.2262], ["N", 0.6667, 0.1667, 0.2262], ["N", 0.8333, 0.5, 0.2262], ["N", 0.0, 0.8333, 0.2262], ["N", 1.0, 0.3333, 0.2262], ["H", 0.3333, 1.0, 0.2471], ["H", 0.1667, 0.1667, 0.2471], ["H", 0.3333, 0.5, 0.2471], ["H", 0.5, 0.8333, 0.2471], ["H", 0.6667, 0.6667, 0.2471], ["H", 0.6667, 0.1667, 0.2471], ["H", 0.8333, 0.5, 0.2471], ["H", 0.0, 0.8333, 0.2471], ["H", 1.0, 0.3333, 0.2471], ["Zn", 0.4739, 0.1631, 0.6276], ["O", 0.2208, 0.5769, 0.6663], ["O", 0.037, 0.128, 0.7979], ["Hf", 0.102, 0.7042, 0.8103], ["Zn", 0.4294, 0.6208, 0.7455], ["Zn", 0.224, 0.1407, 0.8834], ["Zn", 0.3337, 0.8375, 0.9473], ["O", 0.8276, 0.4209, 0.6728], ["O", 0.9754, 0.2773, 0.6584], ["O", 0.0178, 0.3519, 0.7686], ["Zn", 0.157, 0.4862, 0.9452], ["Zn", 0.9224, 0.4104, 0.8312], ["Zn", 0.397, 0.1677, 0.785], ["O", 0.2385, 0.2622, 0.9128], ["O", 0.2771, 0.878, 0.7108], ["O", 0.8969, 0.568, 0.7847], ["Zn", 0.9178, 0.6117, 0.6936], ["O", 0.9919, 0.0632, 0.7365], ["Zn", 0.1612, 0.1608, 0.9472], ["O", 0.8533, 0.6746, 0.9618], ["Zn", 0.504, 0.4976, 0.7886], ["O", 0.1745, 0.5123, 0.9063], ["O", 0.1125, 0.888, 0.7963], ["Zn", 0.9794, 0.4952, 0.7552], ["O", 0.8126, 0.881, 0.9131], ["O", 0.6674, 0.8384, 0.9646], ["O", 0.1082, 0.5218, 0.8186], ["O", 0.9679, 0.4961, 0.6152], ["O", 0.3101, 0.8224, 0.8142], ["O", 0.8801, 0.2526, 0.7085], ["O", 0.1611, 0.8145, 0.9618], ["O", 0.1041, 0.0318, 0.6745], ["O", 0.1674, 0.684, 0.7688], ["Zn", 0.1249, 0.752, 0.735], ["O", 0.3383, 0.155, 0.8227], ["O", 0.9999, 0.0233, 0.6139], ["Zn", 0.3391, 0.8288, 0.6303], ["O", 0.7498, 0.042, 0.7683], ["Hf", 0.0476, 0.9914, 0.7697], ["O", 0.3121, 0.1596, 0.6132], ["O", 0.7663, 0.7275, 0.8649], ["O", 0.0652, 0.0076, 0.8618], ["Zn", 0.8722, 0.9425, 0.875], ["Zn", 0.1646, 0.9718, 0.8328], ["O", 0.1677, 0.8375, 0.6159], ["O", 0.3307, 0.4574, 0.7705], ["Zn", 0.511, 0.6877, 0.9496], ["Zn", 0.6064, 0.7153, 0.8443], ["O", 0.6642, 0.3371, 0.964], ["Zn", 0.5888, 0.7982, 0.6803], ["O", 0.5597, 0.1505, 0.7136], ["O", 0.7704, 0.5194, 0.7208], ["O", 0.2199, 0.2972, 0.8563], ["Zn", 0.4317, 0.5035, 0.6916], ["Hf", 0.7464, 0.3263, 0.7106], ["Zn", 0.7358, 0.3733, 0.7879], ["Zn", 0.6943, 0.5101, 0.8409], ["O", 0.8389, 0.1618, 0.9607], ["Zn", 0.4596, 0.1325, 0.8484], ["O", 0.1913, 0.3464, 0.9622], ["Zn", 0.8261, 0.1089, 0.6792], ["Zn", 0.6346, 0.1114, 0.7552], ["O", 0.1151, 0.785, 0.8509], ["Zn", 0.3153, 0.7349, 0.692], ["O", 0.9831, 0.4792, 0.9593], ["Zn", 0.36, 0.6679, 0.8959], ["Zn", 0.9324, 0.6964, 0.8719], ["O", 0.6642, 0.842, 0.6141], ["O", 0.6246, 0.201, 0.9158], ["O", 0.5578, 0.3582, 0.7784], ["Zn", 0.8413, 0.6836, 0.7615], ["Zn", 0.0111, 0.6529, 0.9427], ["Zn", 0.2823, 0.2071, 0.6705], ["Zn", 0.4926, 0.1653, 0.9478], ["Zn", 0.9389, 0.8379, 0.9349], ["Zn", 0.9583, 0.9603, 0.7027], ["O", 0.4902, 0.0012, 0.6126], ["Zn", 0.4396, 0.8363, 0.8396], ["O", 0.7113, 0.5262, 0.9103], ["Hf", 0.332, 0.5146, 0.6353], ["O", 0.4827, 0.511, 0.6121], ["O", 0.5534, 0.333, 0.8592], ["Zn", 0.2054, 0.8531, 0.8879], ["Zn", 0.3952, 0.3463, 0.8405], ["Zn", 0.3742, 0.4104, 0.9362], ["O", 0.7631, 0.3123, 0.7518], ["O", 0.0399, 0.5469, 0.7155], ["Zn", 0.6558, 0.9975, 0.6279], ["Zn", 0.1913, 0.3815, 0.8864], ["O", 0.177, 0.3601, 0.6123], ["O", 0.6583, 0.3103, 0.6153], ["Zn", 0.3594, 0.8443, 0.776], ["O", 0.6873, 0.135, 0.6583], ["O", 0.8804, 0.1056, 0.858], ["Zn", 0.1877, 0.9137, 0.6788], ["O", 0.327, 0.6674, 0.6128], ["Zn", 0.6821, 0.5111, 0.9488], ["O", 0.3388, 0.0564, 0.8834], ["Zn", 0.187, 0.473, 0.7887], ["Zn", 0.809, 0.9923, 0.9442], ["Zn", 0.0481, 0.15, 0.8372], ["Zn", 0.0171, 0.1928, 0.627], ["O", 0.5272, 0.6269, 0.6597], ["O", 0.5489, 0.0271, 0.8565], ["O", 0.0233, 0.7592, 0.9088], ["O", 0.5164, 0.5111, 0.9638], ["Zn", 0.6596, 0.6719, 0.6287], ["O", 0.8722, 0.5376, 0.8462], ["Zn", 0.367, 0.0605, 0.7311], ["Zn", 0.2783, 0.304, 0.74], ["O", 0.6302, 0.64, 0.7612], ["Hf", 0.8243, 0.3274, 0.6367], ["O", 0.8554, 0.845, 0.7831], ["O", 0.7794, 0.9268, 0.6881], ["O", 0.4471, 0.0392, 0.7666], ["O", 0.4546, 0.8651, 0.6652], ["Hf", 0.6777, 0.8495, 0.7813], ["O", 0.4378, 0.6719, 0.7089], ["O", 0.4836, 0.7782, 0.7685], ["O", 0.3715, 0.096, 0.6642], ["O", 0.4479, 0.7031, 0.8616], ["O", 0.3387, 0.1812, 0.9616], ["O", 0.7838, 0.2471, 0.8133], ["O", 0.5425, 0.5298, 0.8267], ["O", 0.4912, 0.0022, 0.9625], ["O", 0.4443, 0.3778, 0.7168], ["Zn", 0.6678, 0.6737, 0.9009], ["O", 0.261, 0.1289, 0.7543], ["O", 0.1683, 0.3613, 0.7184], ["O", 0.833, 0.1752, 0.6118], ["O", 0.3274, 0.6613, 0.9622], ["Hf", 0.0872, 0.4173, 0.6892], ["O", 0.9963, 0.0005, 0.9604], ["O", 0.0336, 0.7378, 0.6679], ["Zn", 0.6281, 0.3486, 0.8945], ["Zn", 0.5986, 0.4632, 0.7407], ["O", 0.4764, 0.5977, 0.9145], ["O", 0.2734, 0.3693, 0.6671], ["Zn", 0.5082, 0.0496, 0.6786], ["Zn", 0.1447, 0.9992, 0.6291], ["O", 0.9987, 0.8237, 0.7383], ["Zn", 0.9879, 0.23, 0.7378], ["Zn", 0.9851, 0.6738, 0.6308], ["Zn", 0.8992, 0.1891, 0.7906], ["O", 0.3586, 0.839, 0.9077], ["Zn", 0.7896, 0.2876, 0.9452], ["Zn", 0.7221, 0.076, 0.8382], ["O", 0.6447, 0.8764, 0.8203], ["Zn", 0.5024, 0.0266, 0.896], ["O", 0.8206, 0.6673, 0.6149]]}, "structure_after_r2scan": {"lattice_angstrom": [[9.567, 5.524, 0.0], [-9.567, 5.524, 0.0], [0.0, 0.0, 48.754]], "sites_fractional": [["Ga", 0.9964, 0.4996, 0.5768], ["Ga", 0.1662, 0.8346, 0.5765], ["Ga", 0.9965, 0.0014, 0.5759], ["Ga", 0.1686, 0.3377, 0.5743], ["Ga", 0.3324, 0.6663, 0.5749], ["Ga", 0.3271, 0.1669, 0.5759], ["Ga", 0.4968, 0.4995, 0.5745], ["Ga", 0.6647, 0.8336, 0.5759], ["Ga", 0.4965, 0.9996, 0.5742], ["Ga", 0.6641, 0.3322, 0.5766], ["Ga", 0.8301, 0.6666, 0.5767], ["Ga", 0.8318, 0.1672, 0.5736], ["N", 0.1632, 0.6664, 0.5633], ["N", 0.3296, 0.0001, 0.5623], ["N", 0.1635, 0.1682, 0.5619], ["N", 0.3327, 0.5023, 0.561], ["N", 0.4982, 0.8334, 0.5621], ["N", 0.4981, 0.3318, 0.563], ["N", 0.6656, 0.6675, 0.5625], ["N", 0.8309, 0.9997, 0.5619], ["N", 0.6641, 0.1671, 0.562], ["N", 0.8299, 0.4992, 0.5631], ["N", 0.999, 0.834, 0.5635], ["N", 0.9996, 0.3364, 0.5624], ["Ga", 0.1659, 0.6666, 0.5228], ["Ga", 0.3324, 0.9999, 0.5224], ["Ga", 0.1663, 0.1667, 0.5223], ["Ga", 0.3334, 0.5004, 0.5217], ["Ga", 0.5001, 0.8332, 0.5222], ["Ga", 0.4999, 0.3328, 0.5227], ["Ga", 0.6671, 0.6671, 0.5226], ["Ga", 0.8331, 0.9995, 0.5222], ["Ga", 0.6662, 0.167, 0.5221], ["Ga", 0.8327, 0.4999, 0.5229], ["Ga", 0.9999, 0.8334, 0.523], ["Ga", 0.0004, 0.3344, 0.5223], ["N", 0.0, 0.5, 0.5091], ["N", 0.1667, 0.8333, 0.5091], ["N", 0.0, 0.0, 0.5091], ["N", 0.1667, 0.3333, 0.5091], ["N", 0.3333, 0.6667, 0.5091], ["N", 0.3333, 0.1667, 0.5091], ["N", 0.5, 0.5, 0.5091], ["N", 0.6667, 0.8333, 0.5091], ["N", 0.5, 0.0, 0.5091], ["N", 0.6667, 0.3333, 0.5091], ["N", 0.8333, 0.6667, 0.5091], ["N", 0.8333, 0.1667, 0.5091], ["Ga", 0.0, 0.5, 0.4689], ["Ga", 0.1667, 0.8333, 0.4689], ["Ga", 0.0, 0.0, 0.4689], ["Ga", 0.1667, 0.3333, 0.4689], ["Ga", 0.3333, 0.6667, 0.4689], ["Ga", 0.3333, 0.1667, 0.4689], ["Ga", 0.5, 0.5, 0.4689], ["Ga", 0.6667, 0.8333, 0.4689], ["Ga", 0.5, 0.0, 0.4689], ["Ga", 0.6667, 0.3333, 0.4689], ["Ga", 0.8333, 0.6667, 0.4689], ["Ga", 0.8333, 0.1667, 0.4689], ["N", 0.1667, 0.6667, 0.4558], ["N", 0.3333, 1.0, 0.4558], ["N", 0.1667, 0.1667, 0.4558], ["N", 0.3333, 0.5, 0.4558], ["N", 0.5, 0.8333, 0.4558], ["N", 0.5, 0.3333, 0.4558], ["N", 0.6667, 0.6667, 0.4558], ["N", 0.8333, 1.0, 0.4558], ["N", 0.6667, 0.1667, 0.4558], ["N", 0.8333, 0.5, 0.4558], ["N", 0.0, 0.8333, 0.4558], ["N", 1.0, 0.3333, 0.4558], ["Ga", 0.1667, 0.6667, 0.4157], ["Ga", 0.3333, 1.0, 0.4157], ["Ga", 0.1667, 0.1667, 0.4157], ["Ga", 0.3333, 0.5, 0.4157], ["Ga", 0.5, 0.8333, 0.4157], ["Ga", 0.5, 0.3333, 0.4157], ["Ga", 0.6667, 0.6667, 0.4157], ["Ga", 0.8333, 1.0, 0.4157], ["Ga", 0.6667, 0.1667, 0.4157], ["Ga", 0.8333, 0.5, 0.4157], ["Ga", 0.0, 0.8333, 0.4157], ["Ga", 1.0, 0.3333, 0.4157], ["N", 0.0, 0.5, 0.4026], ["N", 0.1667, 0.8333, 0.4026], ["N", 0.0, 0.0, 0.4026], ["N", 0.1667, 0.3333, 0.4026], ["N", 0.3333, 0.6667, 0.4026], ["N", 0.3333, 0.1667, 0.4026], ["N", 0.5, 0.5, 0.4026], ["N", 0.6667, 0.8333, 0.4026], ["N", 0.5, 0.0, 0.4026], ["N", 0.6667, 0.3333, 0.4026], ["N", 0.8333, 0.6667, 0.4026], ["N", 0.8333, 0.1667, 0.4026], ["Ga", 0.0, 0.5, 0.3624], ["Ga", 0.1667, 0.8333, 0.3624], ["Ga", 0.0, 0.0, 0.3624], ["Ga", 0.1667, 0.3333, 0.3624], ["Ga", 0.3333, 0.6667, 0.3624], ["Ga", 0.3333, 0.1667, 0.3624], ["Ga", 0.5, 0.5, 0.3624], ["Ga", 0.6667, 0.8333, 0.3624], ["Ga", 0.5, 0.0, 0.3624], ["Ga", 0.6667, 0.3333, 0.3624], ["Ga", 0.8333, 0.6667, 0.3624], ["Ga", 0.8333, 0.1667, 0.3624], ["N", 0.1667, 0.6667, 0.3493], ["N", 0.3333, 1.0, 0.3493], ["N", 0.1667, 0.1667, 0.3493], ["N", 0.3333, 0.5, 0.3493], ["N", 0.5, 0.8333, 0.3493], ["N", 0.5, 0.3333, 0.3493], ["N", 0.6667, 0.6667, 0.3493], ["N", 0.8333, 1.0, 0.3493], ["N", 0.6667, 0.1667, 0.3493], ["N", 0.8333, 0.5, 0.3493], ["N", 0.0, 0.8333, 0.3493], ["N", 1.0, 0.3333, 0.3493], ["H", 0.3333, 1.0, 0.3284], ["H", 0.1667, 0.1667, 0.3284], ["H", 0.3333, 0.5, 0.3284], ["H", 0.5, 0.8333, 0.3284], ["H", 0.6667, 0.6667, 0.3284], ["H", 0.6667, 0.1667, 0.3284], ["H", 0.8333, 0.5, 0.3284], ["H", 0.0, 0.8333, 0.3284], ["H", 1.0, 0.3333, 0.3284], ["Ga", 0.999, 0.4967, 0.9987], ["Ga", 0.1688, 0.8327, 0.9993], ["Ga", 0.0017, 0.9987, 0.9994], ["Ga", 0.1721, 0.3353, 0.9997], ["Ga", 0.3332, 0.6649, 0.0006], ["Ga", 0.3361, 0.1667, 0.9995], ["Ga", 0.5031, 0.4987, 0.0017], ["Ga", 0.6683, 0.8338, 0.0015], ["Ga", 0.5021, 0.9996, 0.9999], ["Ga", 0.6686, 0.3334, 0.002], ["Ga", 0.8391, 0.6709, 1.0], ["Ga", 0.8365, 0.1643, 0.999], ["N", 0.1649, 0.6628, 0.0127], ["N", 0.3343, 0.9997, 0.013], ["N", 0.1683, 0.1663, 0.0124], ["N", 0.3367, 0.5006, 0.0136], ["N", 0.4994, 0.8323, 0.0135], ["N", 0.501, 0.3315, 0.014], ["N", 0.6711, 0.667, 0.0136], ["N", 0.8373, 0.0006, 0.0132], ["N", 0.6708, 0.166, 0.013], ["N", 0.8369, 0.5019, 0.0129], ["N", 0.0043, 0.8356, 0.013], ["N", 0.0025, 0.3328, 0.0122], ["Ga", 0.166, 0.666, 0.0529], ["Ga", 0.3333, 1.0, 0.0529], ["Ga", 0.1669, 0.1665, 0.0528], ["Ga", 0.3335, 0.5002, 0.0535], ["Ga", 0.4996, 0.8333, 0.0533], ["Ga", 0.4996, 0.3326, 0.0537], ["Ga", 0.6677, 0.6668, 0.0534], ["Ga", 0.8344, 0.0007, 0.0532], ["Ga", 0.6672, 0.166, 0.0531], ["Ga", 0.8345, 0.5008, 0.0531], ["Ga", 0.0008, 0.8339, 0.0531], ["Ga", 0.0003, 0.3335, 0.0527], ["N", 0.0, 0.5, 0.0664], ["N", 0.1667, 0.8333, 0.0664], ["N", 0.0, 0.0, 0.0664], ["N", 0.1667, 0.3333, 0.0664], ["N", 0.3333, 0.6667, 0.0664], ["N", 0.3333, 0.1667, 0.0664], ["N", 0.5, 0.5, 0.0664], ["N", 0.6667, 0.8333, 0.0664], ["N", 0.5, 0.0, 0.0664], ["N", 0.6667, 0.3333, 0.0664], ["N", 0.8333, 0.6667, 0.0664], ["N", 0.8333, 0.1667, 0.0664], ["Ga", 0.0, 0.5, 0.1065], ["Ga", 0.1667, 0.8333, 0.1065], ["Ga", 0.0, 0.0, 0.1065], ["Ga", 0.1667, 0.3333, 0.1065], ["Ga", 0.3333, 0.6667, 0.1065], ["Ga", 0.3333, 0.1667, 0.1065], ["Ga", 0.5, 0.5, 0.1065], ["Ga", 0.6667, 0.8333, 0.1065], ["Ga", 0.5, 0.0, 0.1065], ["Ga", 0.6667, 0.3333, 0.1065], ["Ga", 0.8333, 0.6667, 0.1065], ["Ga", 0.8333, 0.1667, 0.1065], ["N", 0.1667, 0.6667, 0.1197], ["N", 0.3333, 1.0, 0.1197], ["N", 0.1667, 0.1667, 0.1197], ["N", 0.3333, 0.5, 0.1197], ["N", 0.5, 0.8333, 0.1197], ["N", 0.5, 0.3333, 0.1197], ["N", 0.6667, 0.6667, 0.1197], ["N", 0.8333, 1.0, 0.1197], ["N", 0.6667, 0.1667, 0.1197], ["N", 0.8333, 0.5, 0.1197], ["N", 0.0, 0.8333, 0.1197], ["N", 1.0, 0.3333, 0.1197], ["Ga", 0.1667, 0.6667, 0.1598], ["Ga", 0.3333, 1.0, 0.1598], ["Ga", 0.1667, 0.1667, 0.1598], ["Ga", 0.3333, 0.5, 0.1598], ["Ga", 0.5, 0.8333, 0.1598], ["Ga", 0.5, 0.3333, 0.1598], ["Ga", 0.6667, 0.6667, 0.1598], ["Ga", 0.8333, 1.0, 0.1598], ["Ga", 0.6667, 0.1667, 0.1598], ["Ga", 0.8333, 0.5, 0.1598], ["Ga", 0.0, 0.8333, 0.1598], ["Ga", 1.0, 0.3333, 0.1598], ["N", 0.0, 0.5, 0.1729], ["N", 0.1667, 0.8333, 0.1729], ["N", 0.0, 0.0, 0.1729], ["N", 0.1667, 0.3333, 0.1729], ["N", 0.3333, 0.6667, 0.1729], ["N", 0.3333, 0.1667, 0.1729], ["N", 0.5, 0.5, 0.1729], ["N", 0.6667, 0.8333, 0.1729], ["N", 0.5, 0.0, 0.1729], ["N", 0.6667, 0.3333, 0.1729], ["N", 0.8333, 0.6667, 0.1729], ["N", 0.8333, 0.1667, 0.1729], ["Ga", 0.0, 0.5, 0.2131], ["Ga", 0.1667, 0.8333, 0.2131], ["Ga", 0.0, 0.0, 0.2131], ["Ga", 0.1667, 0.3333, 0.2131], ["Ga", 0.3333, 0.6667, 0.2131], ["Ga", 0.3333, 0.1667, 0.2131], ["Ga", 0.5, 0.5, 0.2131], ["Ga", 0.6667, 0.8333, 0.2131], ["Ga", 0.5, 0.0, 0.2131], ["Ga", 0.6667, 0.3333, 0.2131], ["Ga", 0.8333, 0.6667, 0.2131], ["Ga", 0.8333, 0.1667, 0.2131], ["N", 0.1667, 0.6667, 0.2262], ["N", 0.3333, 1.0, 0.2262], ["N", 0.1667, 0.1667, 0.2262], ["N", 0.3333, 0.5, 0.2262], ["N", 0.5, 0.8333, 0.2262], ["N", 0.5, 0.3333, 0.2262], ["N", 0.6667, 0.6667, 0.2262], ["N", 0.8333, 1.0, 0.2262], ["N", 0.6667, 0.1667, 0.2262], ["N", 0.8333, 0.5, 0.2262], ["N", 0.0, 0.8333, 0.2262], ["N", 1.0, 0.3333, 0.2262], ["H", 0.3333, 1.0, 0.2471], ["H", 0.1667, 0.1667, 0.2471], ["H", 0.3333, 0.5, 0.2471], ["H", 0.5, 0.8333, 0.2471], ["H", 0.6667, 0.6667, 0.2471], ["H", 0.6667, 0.1667, 0.2471], ["H", 0.8333, 0.5, 0.2471], ["H", 0.0, 0.8333, 0.2471], ["H", 1.0, 0.3333, 0.2471], ["Zn", 0.4758, 0.1552, 0.6282], ["O", 0.2245, 0.565, 0.6667], ["O", 0.0462, 0.1104, 0.7976], ["Hf", 0.1004, 0.6832, 0.8132], ["Zn", 0.4441, 0.6118, 0.7454], ["Zn", 0.2371, 0.1383, 0.8833], ["Zn", 0.3382, 0.8349, 0.9475], ["O", 0.8245, 0.4073, 0.6735], ["O", 0.9798, 0.2714, 0.6581], ["O", 0.026, 0.3342, 0.7687], ["Zn", 0.1595, 0.4832, 0.9443], ["Zn", 0.9324, 0.3912, 0.832], ["Zn", 0.4039, 0.1527, 0.7853], ["O", 0.2448, 0.2587, 0.9125], ["O", 0.2797, 0.8615, 0.7115], ["O", 0.9039, 0.5493, 0.7852], ["Zn", 0.9273, 0.5955, 0.6944], ["O", 0.9912, 0.0351, 0.7359], ["Zn", 0.1634, 0.1603, 0.9469], ["O", 0.8572, 0.6746, 0.9617], ["Zn", 0.5122, 0.4862, 0.7884], ["O", 0.181, 0.5057, 0.9053], ["O", 0.1179, 0.8679, 0.7974], ["Zn", 0.9789, 0.4714, 0.7556], ["O", 0.8204, 0.8822, 0.9128], ["O", 0.6691, 0.8376, 0.9642], ["O", 0.1171, 0.5062, 0.8199], ["O", 0.9676, 0.4911, 0.6152], ["O", 0.312, 0.8065, 0.8163], ["O", 0.8885, 0.24, 0.7087], ["O", 0.1662, 0.8158, 0.9618], ["O", 0.1097, 0.0227, 0.6729], ["O", 0.1778, 0.6558, 0.771], ["Zn", 0.1368, 0.7272, 0.7372], ["O", 0.3498, 0.1429, 0.8233], ["O", 0.0027, 0.0186, 0.6135], ["Zn", 0.3399, 0.8225, 0.6305], ["O", 0.7628, 0.0304, 0.7681], ["Hf", 0.0551, 0.9686, 0.7694], ["O", 0.3149, 0.1536, 0.6135], ["O", 0.7811, 0.7292, 0.8653], ["O", 0.0789, 0.0036, 0.8617], ["Zn", 0.8873, 0.9429, 0.8748], ["Zn", 0.175, 0.9597, 0.833], ["O", 0.1689, 0.8329, 0.616], ["O", 0.3404, 0.4476, 0.7701], ["Zn", 0.5138, 0.6835, 0.9496], ["Zn", 0.6176, 0.7042, 0.8444], ["O", 0.6675, 0.3364, 0.9639], ["Zn", 0.5895, 0.7875, 0.68], ["O", 0.5648, 0.1331, 0.7144], ["O", 0.7805, 0.5029, 0.7221], ["O", 0.2378, 0.2942, 0.8557], ["Zn", 0.4416, 0.4927, 0.6915], ["Hf", 0.7511, 0.3092, 0.7113], ["Zn", 0.7405, 0.3553, 0.7886], ["Zn", 0.7125, 0.4992, 0.8388], ["O", 0.8424, 0.1604, 0.9606], ["Zn", 0.4708, 0.1211, 0.8489], ["O", 0.1945, 0.345, 0.9618], ["Zn", 0.8273, 0.1025, 0.6782], ["Zn", 0.6407, 0.0938, 0.7563], ["O", 0.1249, 0.7773, 0.8528], ["Zn", 0.3181, 0.7218, 0.6922], ["O", 0.9871, 0.4778, 0.959], ["Zn", 0.3684, 0.6627, 0.8959], ["Zn", 0.9402, 0.6934, 0.872], ["O", 0.6647, 0.8364, 0.6137], ["O", 0.6327, 0.199, 0.916], ["O", 0.5641, 0.3437, 0.7786], ["Zn", 0.8479, 0.6652, 0.7628], ["Zn", 0.0154, 0.652, 0.9432], ["Zn", 0.2902, 0.2003, 0.6714], ["Zn", 0.4963, 0.1656, 0.9475], ["Zn", 0.9456, 0.8384, 0.9347], ["Zn", 0.9611, 0.9617, 0.6997], ["O", 0.4908, 0.9945, 0.6124], ["Zn", 0.4469, 0.8231, 0.8405], ["O", 0.7149, 0.5226, 0.91], ["Hf", 0.334, 0.5082, 0.6353], ["O", 0.4852, 0.5087, 0.6117], ["O", 0.5742, 0.325, 0.8578], ["Zn", 0.2147, 0.8497, 0.8891], ["Zn", 0.4126, 0.3379, 0.8403], ["Zn", 0.3794, 0.4065, 0.9361], ["O", 0.7677, 0.2949, 0.7524], ["O", 0.0506, 0.5306, 0.7159], ["Zn", 0.6576, 0.9912, 0.6278], ["Zn", 0.2033, 0.3783, 0.8852], ["O", 0.1807, 0.3554, 0.6121], ["O", 0.6602, 0.3052, 0.6152], ["Zn", 0.366, 0.826, 0.7786], ["O", 0.6872, 0.1269, 0.6579], ["O", 0.8994, 0.1082, 0.8573], ["Zn", 0.1892, 0.9027, 0.6807], ["O", 0.3275, 0.6607, 0.6129], ["Zn", 0.6869, 0.5111, 0.9486], ["O", 0.3514, 0.0536, 0.8843], ["Zn", 0.1972, 0.4765, 0.7865], ["Zn", 0.8135, 0.9908, 0.9441], ["Zn", 0.0664, 0.1451, 0.8364], ["Zn", 0.0196, 0.1875, 0.6266], ["O", 0.5313, 0.6161, 0.6596], ["O", 0.5576, 0.0144, 0.8577], ["O", 0.029, 0.7564, 0.9093], ["O", 0.52, 0.5087, 0.9638], ["Zn", 0.663, 0.6674, 0.6285], ["O", 0.8961, 0.5407, 0.8432], ["Zn", 0.3735, 0.0409, 0.7323], ["Zn", 0.2893, 0.2917, 0.7411], ["O", 0.6393, 0.6266, 0.7605], ["Hf", 0.826, 0.3231, 0.6368], ["O", 0.8614, 0.8281, 0.7838], ["O", 0.7812, 0.9189, 0.6855], ["O", 0.4534, 0.0208, 0.7677], ["O", 0.4542, 0.8535, 0.6651], ["Hf", 0.6884, 0.8393, 0.782], ["O", 0.443, 0.6599, 0.7088], ["O", 0.494, 0.7656, 0.7693], ["O", 0.3759, 0.0875, 0.6649], ["O", 0.457, 0.6882, 0.8617], ["O", 0.342, 0.1811, 0.9613], ["O", 0.79, 0.2325, 0.8137], ["O", 0.5612, 0.5223, 0.8261], ["O", 0.4941, 0.0023, 0.9624], ["O", 0.4517, 0.3644, 0.7162], ["Zn", 0.6761, 0.674, 0.9006], ["O", 0.2679, 0.1126, 0.7545], ["O", 0.1712, 0.3333, 0.7186], ["O", 0.8353, 0.1716, 0.6116], ["O", 0.3302, 0.6584, 0.962], ["Hf", 0.0986, 0.4002, 0.6898], ["O", 0.9997, 0.9998, 0.9604], ["O", 0.0355, 0.7282, 0.6688], ["Zn", 0.6362, 0.3457, 0.8943], ["Zn", 0.6058, 0.4491, 0.7405], ["O", 0.4852, 0.5942, 0.9146], ["O", 0.2761, 0.3605, 0.6675], ["Zn", 0.5107, 0.0376, 0.679], ["Zn", 0.146, 0.9947, 0.6299], ["O", 0.0145, 0.8012, 0.7416], ["Zn", 0.9917, 0.2062, 0.7386], ["Zn", 0.9872, 0.6708, 0.6313], ["Zn", 0.9115, 0.1758, 0.7918], ["O", 0.3676, 0.833, 0.9081], ["Zn", 0.791, 0.2841, 0.9452], ["Zn", 0.7312, 0.064, 0.8395], ["O", 0.6546, 0.8679, 0.821], ["Zn", 0.5122, 0.0213, 0.897], ["O", 0.8246, 0.6652, 0.6146]]}, "definitions": "The barrier for holes is the channel's valence edge less the insulator's, and that for electrons is the insulator's conduction edge less the channel's. By our own rule, the glass's valence edge passes over one filled level for every 20 anions, which in oxides usually puts it 0.2 to 0.7 eV under the highest, and with nitrogen can put it further. Its conduction edge passes over up to as many empty levels that are spread over fewer than ten atoms.", "run_times": ["r²SCAN and HSE06 on the channel's crystal (4 atoms): 11 s on 16 vCPUs (Intel Xeon).", "melt, quench and vibrations of the glass with PET-MAD, 6 runs (134 atoms): 1,139 to 3,505 s each on 4 vCPUs (AMD EPYC, Intel Xeon).", "r²SCAN relaxation of the glass in the DFT code, 6 runs (134 atoms): 157 to 312 s each on 16 vCPUs (AMD EPYC, Intel Xeon).", "levels of the glass in the DFT code, once with HSE06 and twice with dielectric-dependent PBE0, 6 runs (134 atoms): 590 to 1,061 s each on 16 vCPUs (AMD EPYC, Intel Xeon).", "melt and quench of the insulator on the channel with PET-MAD, 10 runs (318 atoms): 1,080 to 5,037 s each on 16 vCPUs (AMD EPYC, Intel Xeon).", "r²SCAN relaxation of the stack in the DFT code, 10 runs (408 atoms): 407 to 1,133 s each on 16 vCPUs (AMD EPYC, Intel Xeon)."]}